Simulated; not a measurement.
{"title": "SiCl₂(g) + H* → SiHCl₂*, at a surface Si atom on H-covered 4H-SiC(11-20)", "sort": "insertion in a surface bond", "process": "epitaxy on 4H-SiC from the vapour, or its doping, pretreatment or contamination", "equation": "SiCl₂(g) + H* → SiHCl₂*", "surface": "H-covered 4H-SiC(11-20): the unreconstructed a-plane. Each dangling bond bears H. The site is a surface Si atom. In the equation, * marks a group on the surface.", "molecules": ["dichlorosilylene"], "series": [{"series": "insertion in a surface bond, as the face changes (reaction: SiCl₂(g) + H* → SiHCl₂*; crystal: 4H-SiC; cover of the other sites: H)", "what_changes": "the face", "here": "(11-20), at a surface Si atom"}, {"series": "insertion in a surface bond, as the reaction changes (crystal: 4H-SiC; face: (11-20); cover of the other sites: H; at a surface Si atom)", "what_changes": "the reaction", "here": "SiCl₂(g) + H* → SiHCl₂*"}], "method": {"slab": "The slab has 5 atomic layers, and was built at the bulk's r²SCAN+rVV10 lattice constants. Its lowest layer is held, as is the underside's ending of H. The top's reconstruction and cover were chosen, and weren't tested against others. For this record DFT relaxed all but the 32 held atoms of the slab's 112 (Si₄₀C₄₀H₃₂), in a periodic cell of 10.65 by 10.07 Å at 90° (1.07 nm²) that is 25 Å high.", "dft": "Plane-wave PAW DFT in our DFT code, with a cutoff of 510 eV (around which the plane waves fade out), a 2×2 mesh of k-points shifted from Γ by 0.5 and 0.5 of a step, Gaussian smearing of 0.02 eV and a dipole correction. Each gas is one molecule in a box, at the same cutoff. Structures were converged on r²SCAN+rVV10's own forces, to 0.03 eV/Å unless a doubt says otherwise, by our optimiser, in which a learned potential only chooses the next point. Each energy is then a single point with a search for lower electronic states, magnetic ones included. The values in HSE06-D3(BJ), rev-vdW-DF2, RPBE and ωB97M-V are such single points on r²SCAN+rVV10's structures, and not those methods' own minima or saddles. RPBE has no dispersion term, so can put a state that dispersion binds, as it does a large adsorbed molecule, far too high.", "search": "Paths were searched with the potential PET-MAD (PET-MAD-S 1.6, learned from r²SCAN without spin), with D3(BJ) added. From 1 choice of reacting atoms it relaxed 112 poses with the bonds half made, tried to climb from 16 of them to saddles, and drove the bonds from 10 other starts, and found 20 paths, repeats included. 2 of the lowest paths were then tried in DFT. The record gives one that runs downhill from the gas if there is one, and otherwise the lowest, preferring those without side reactions. Each saddle has a negative curvature in DFT, and was followed down on both sides. A lower path, or another reaction altogether, may exist. Any barrier between the gas and the path's start wasn't searched for in DFT.", "clusters": "A value “on a cluster” is the slab's in ωB97M-V, plus the named method's less ωB97M-V's on C3H10Cl2Si2, which is cut from each structure around the reacting atoms, with H on its 7 cut bonds. A gas is its own cluster. Those runs are our DFT code's, all-electron and scalar-relativistic, with the functionals in x2c-TZVPPall with added diffuse functions, and with no counterpoise correction. CCSD(T) is on restricted Hartree–Fock orbitals, with a frozen core and frozen natural orbitals, in x2c-TZVPPall, and MP2 adds the step to x2c-QZVPPall with diffuse functions, without extrapolating. Whatever the cluster leaves out, such as most of a molecule's binding by dispersion, stays the hybrid's. As a test of the cut, the change from r²SCAN+rVV10 to ωB97M-V in the barrier differs by 0.01 eV between cluster and slab, or 2% of that value.", "zero_point_terms": "They are harmonic, from the vibrations of 10 atoms at and around the reacting bonds, with all the others held. Each is for r²SCAN+rVV10's own states, and needn't suit a method whose value is between others.", "warnings": "The optimiser's points go through the program's interface for dynamics, which can warn of a trajectory's energy whenever the search jumps to an unrelated structure. A real change of electronic state at a given structure shows against its single point, and is then listed as a doubt."}, "known_errors": ["This sort of step hasn't been checked against measurements. Where 17 of our saddles' energies from the gas were set against experiments, mostly for small molecules on silicon and metals, r²SCAN+rVV10 was off by 0.38 eV on average (70% of their mean size), and too low in 16. On the same structures the error was 0.30 eV (55%) in rev-vdW-DF2, 0.28 eV (51%) in RPBE.", "In 94 random steps of this kind, a second search with two to four times the tries found a path more than 0.1 eV lower, or one with no barrier, in 6, where barriers averaged 1.0 eV. Six slower ones hadn't ended, and neither search can find a mechanism that wasn't among its routes.", "On our structures, mostly of non-metals, VASP's single points repeated 133 of r²SCAN+rVV10's barriers to 0.008 eV on average (1% of their mean size), and 159 reaction energies to 0.012 eV (1%). A finer k-mesh moved such values by under 0.01 eV on average (under 1%), and by 0.17 eV at most.", "Energies are electronic ones, extrapolated to no smearing, with no zero-point, thermal or entropy terms and no spin–orbit coupling. They hold for this slab and coverage, and the slab's size wasn't varied for this case."], "reacting_bonds": {"site_and_mechanism": "the Si atom enters the Si–H bond", "bonds_to_form": ["Si113–Si9", "Si113–H111"], "bonds_to_break": ["Si9–H111"]}, "outcome": "One saddle was found on the path.", "values": [{"quantity": "barrier", "definition": "The energy of the saddle less that of the path's start.", "eV": {"r²SCAN+rVV10": 0.78, "CCSD(T) on a cluster": 0.9, "HSE06-D3(BJ)": 0.8, "rev-vdW-DF2": 0.9, "RPBE": 1.03, "ωB97M-V": 0.97}, "agreement": "The slab's 4 methods with dispersion span 0.19 eV, or 24% of r²SCAN+rVV10's value.", "zero_point_term_to_add_eV": {"r²SCAN+rVV10": 0.0}}, {"quantity": "saddle's energy from the gas", "definition": "The energy of the saddle less that of the reactants apart. It's negative where the saddle lies below the gas's level.", "eV": {"r²SCAN+rVV10": 0.19, "CCSD(T) on a cluster": 0.42, "HSE06-D3(BJ)": 0.04, "rev-vdW-DF2": 0.36, "RPBE": 1.09, "ωB97M-V": 0.46}, "agreement": "The slab's 4 methods with dispersion agree on the sign, and span 0.42 eV, or 221% of r²SCAN+rVV10's value. RPBE, without dispersion, has the same sign as r²SCAN+rVV10.", "zero_point_term_to_add_eV": {"r²SCAN+rVV10": 0.0}}, {"quantity": "reverse barrier", "definition": "The energy of the saddle less that of the path's end.", "eV": {"r²SCAN+rVV10": 1.85, "CCSD(T) on a cluster": 1.98, "HSE06-D3(BJ)": 1.87, "rev-vdW-DF2": 1.74, "RPBE": 1.78, "ωB97M-V": 1.91}, "agreement": "The slab's 4 methods with dispersion span 0.17 eV, or 9% of r²SCAN+rVV10's value.", "zero_point_term_to_add_eV": {"r²SCAN+rVV10": -0.05}}, {"quantity": "largest rise", "definition": "Each method's own largest rise from one state to a later one, between the reactants and the products, among the states that it calculated. In r²SCAN+rVV10 it's from the path's start to the saddle.", "eV": {"r²SCAN+rVV10": 0.78, "CCSD(T) on a cluster": 0.9, "HSE06-D3(BJ)": 0.8, "rev-vdW-DF2": 0.9, "RPBE": 1.09, "ωB97M-V": 0.97}, "agreement": "The slab's 4 methods with dispersion span 0.19 eV, or 24% of r²SCAN+rVV10's value.", "zero_point_term_to_add_eV": {"r²SCAN+rVV10": 0.0}}, {"quantity": "adsorption energy", "definition": "The energy of the path's start less that of the reactants apart. It's negative where the gas binds, before it reacts. Only places near the reacting sites were searched.", "eV": {"r²SCAN+rVV10": -0.59, "CCSD(T) on a cluster": -0.48, "HSE06-D3(BJ)": -0.76, "rev-vdW-DF2": -0.54, "RPBE": 0.06, "ωB97M-V": -0.52}, "agreement": "The slab's 4 methods with dispersion agree on the sign, and span 0.24 eV, or 41% of r²SCAN+rVV10's value. RPBE, without dispersion, has the opposite sign to r²SCAN+rVV10.", "zero_point_term_to_add_eV": {"r²SCAN+rVV10": 0.0}}, {"quantity": "reaction energy", "definition": "The energy of the path's end less that of the reactants apart. It's negative where the step releases energy. The product is the minimum in which this path ends, and may not be the lowest.", "eV": {"r²SCAN+rVV10": -1.66, "CCSD(T) on a cluster": -1.56, "HSE06-D3(BJ)": -1.83, "rev-vdW-DF2": -1.38, "RPBE": -0.7, "ωB97M-V": -1.45}, "agreement": "The slab's 4 methods with dispersion agree on the sign, and span 0.45 eV, or 27% of r²SCAN+rVV10's value. RPBE, without dispersion, has the same sign as r²SCAN+rVV10.", "zero_point_term_to_add_eV": {"r²SCAN+rVV10": 0.05}}], "rate_constants": {"about": "log₁₀ of rates in s⁻¹ over one saddle at one site, by harmonic transition-state theory. Each takes its method's energies, and r²SCAN+rVV10's quantum vibrations of the atoms that the zero-point terms cover, with those under 50 cm⁻¹ raised to that. The spread is that of the methods with dispersion. It isn't the whole error, since tunnelling, other paths, anharmonic motion and the other atoms' entropy are left out. None is given where a barrier is too low for the theory, or from a molecule that the method binds by under 3kT. They haven't been checked against measurements, and aren't rates of growth or etching.", "tables": [{"of": "From the gas over the saddle. It's for a free site and an ideal gas at 1 Torr, and holds while adsorbed molecules mostly desorb again. None is given where they would mostly fill the site.", "rates": [{"celsius": 1100, "log10_per_second": {"r²SCAN+rVV10": 0.5, "CCSD(T) on a cluster": -0.4, "HSE06-D3(BJ)": 1.1, "rev-vdW-DF2": -0.1, "RPBE": -2.8, "ωB97M-V": -0.5}, "spread_in_decades": 1.6}, {"celsius": 1350, "log10_per_second": {"r²SCAN+rVV10": 0.7, "CCSD(T) on a cluster": 0.0, "HSE06-D3(BJ)": 1.2, "rev-vdW-DF2": 0.2, "RPBE": -2.1, "ωB97M-V": -0.1}, "spread_in_decades": 1.3}, {"celsius": 1600, "log10_per_second": {"r²SCAN+rVV10": 0.9, "CCSD(T) on a cluster": 0.3, "HSE06-D3(BJ)": 1.3, "rev-vdW-DF2": 0.5, "RPBE": -1.5, "ωB97M-V": 0.2}, "spread_in_decades": 1.1}]}, {"of": "From the path's start over the saddle. The molecule can desorb instead, so this doesn't rank gases by how readily they react.", "rates": [{"celsius": 1100, "log10_per_second": {"r²SCAN+rVV10": 9.2, "CCSD(T) on a cluster": 8.8, "HSE06-D3(BJ)": 9.2, "rev-vdW-DF2": 8.8, "RPBE": null, "ωB97M-V": 8.5}, "spread_in_decades": 0.7}, {"celsius": 1350, "log10_per_second": {"r²SCAN+rVV10": 9.7, "CCSD(T) on a cluster": 9.3, "HSE06-D3(BJ)": 9.6, "rev-vdW-DF2": 9.3, "RPBE": null, "ωB97M-V": 9.1}, "spread_in_decades": 0.6}, {"celsius": 1600, "log10_per_second": {"r²SCAN+rVV10": 10.0, "CCSD(T) on a cluster": null, "HSE06-D3(BJ)": 9.9, "rev-vdW-DF2": 9.7, "RPBE": null, "ωB97M-V": 9.5}}]}, {"of": "Backwards from the path's end over the saddle.", "rates": [{"celsius": 1100, "log10_per_second": {"r²SCAN+rVV10": 6.3, "CCSD(T) on a cluster": 5.8, "HSE06-D3(BJ)": 6.3, "rev-vdW-DF2": 6.7, "RPBE": 6.6, "ωB97M-V": 6.1}, "spread_in_decades": 0.9}, {"celsius": 1350, "log10_per_second": {"r²SCAN+rVV10": 7.4, "CCSD(T) on a cluster": 7.0, "HSE06-D3(BJ)": 7.3, "rev-vdW-DF2": 7.7, "RPBE": 7.6, "ωB97M-V": 7.2}, "spread_in_decades": 0.7}, {"celsius": 1600, "log10_per_second": {"r²SCAN+rVV10": 8.1, "CCSD(T) on a cluster": 7.8, "HSE06-D3(BJ)": 8.1, "rev-vdW-DF2": 8.4, "RPBE": 8.3, "ωB97M-V": 8.0}, "spread_in_decades": 0.6}]}]}, "states": {"about": "All of these are r²SCAN+rVV10's, unless a key names another method. An atom's number is its place in the cell, and a bonded neighbour is any atom within about 1.3 times the sum of the covalent radii, which at a saddle can be a mere contact. Energies count from the surface before the step, with any arriving gas far away. An imaginary wavenumber is from DFT's curvature along a direction that the optimiser's model gave, so its size is a lower limit. Stiff vibrations are the harmonic ones above 1300 cm⁻¹, of the atoms around the reacting bonds alone. A slab's gap and edges are those of the whole thin slab at its k-points, surface states and underside included, so they aren't the material's own. Those points omit Γ, so they can overstate even the slab's gap, and serve only to compare states. Where a molecule has no bound empty level, its LUMO is a state of its box. The dipole is the whole cell's, and is positive where its positive end is on top.", "in_order": [{"state": "the surface before the step", "is": "a minimum", "lengths_Å": {"Si9–H111": 1.49}, "stiff_vibrations_per_cm": [2159, 3022, 3038], "bonded_neighbours_Å": {"Si9": "H111 1.49, C8 1.87, C11 1.87, C23 1.88", "H111": "Si9 1.49"}, "bader_charges_e": {"Si9": 2.88, "H111": -0.71}, "gap_eV": {"r²SCAN+rVV10": 3.95, "HSE06-D3(BJ)": 4.53}, "band_edges_from_the_vacuum_eV": {"r²SCAN+rVV10": {"highest_filled": -5.6, "lowest_empty": -1.65}, "HSE06-D3(BJ)": {"highest_filled": -5.99, "lowest_empty": -1.46}}, "dipole_e_Å": 0.0}, {"state": "the arriving gas", "is": "a molecule of SiCl₂", "bonded_neighbours_Å": {"Si113": "Cl114 2.08, Cl115 2.08"}, "bader_charges_e": {"Si113": 1.51}, "homo_lumo_gap_eV": {"r²SCAN+rVV10": 3.3, "HSE06-D3(BJ)": 4.12}}, {"state": "the path's start", "is": "a minimum", "energy_eV": -0.59, "lengths_Å": {"Si113–Si9": 3.31, "Si113–H111": 1.94, "Si9–H111": 1.55}, "stiff_vibrations_per_cm": [1833, 3019, 3032], "bonded_neighbours_Å": {"Si9": "H111 1.55, C8 1.85, C11 1.85, C23 1.86", "H111": "Si9 1.55", "Si113": "Cl114 2.11, Cl115 2.12"}, "bader_charges_e": {"Si9": 2.85, "H111": -0.68, "Si113": 1.47, "sum over the atoms from the gas": -0.06}, "gap_eV": {"r²SCAN+rVV10": 3.18, "HSE06-D3(BJ)": 3.86}, "dipole_e_Å": -0.38}, {"state": "the saddle", "is": "a saddle", "energy_eV": 0.19, "lengths_Å": {"Si113–Si9": 2.43, "Si113–H111": 1.63, "Si9–H111": 1.85}, "angles_deg": {"H111–Si9–Si113": 42, "Si9–H111–Si113": 88}, "imaginary_wavenumber_per_cm": 308, "stiff_vibrations_per_cm": [1666, 3038, 3040], "bonded_neighbours_Å": {"Si9": "H111 1.85, C11 1.85, C8 1.86, C23 1.89, Si113 2.43", "H111": "Si113 1.63, Si9 1.85", "Si113": "H111 1.63, Cl114 2.08, Cl115 2.09, Si9 2.43"}, "bader_charges_e": {"Si9": 2.72, "H111": -0.73, "Si113": 1.59, "sum over the atoms from the gas": 0.07}, "gap_eV": {"r²SCAN+rVV10": 2.79, "HSE06-D3(BJ)": 3.43}, "dipole_e_Å": -0.37}, {"state": "the path's end", "is": "a minimum", "energy_eV": -1.66, "lengths_Å": {"Si113–Si9": 2.39, "Si113–H111": 1.48, "Si9–H111": 3.22}, "stiff_vibrations_per_cm": [2220, 3016, 3033], "bonded_neighbours_Å": {"Si9": "C8 1.87, C11 1.88, C23 1.89, Si113 2.39", "H111": "Si113 1.48", "Si113": "H111 1.48, Cl115 2.07, Cl114 2.07, Si9 2.39"}, "bader_charges_e": {"Si9": 2.43, "H111": -0.67, "Si113": 1.9, "sum over the atoms from the gas": 0.35}, "gap_eV": {"r²SCAN+rVV10": 3.87, "HSE06-D3(BJ)": 4.48}, "dipole_e_Å": -0.28}]}, "structures": {"about": "Positions in Å of the reacting groups and the atoms that hold them, with the vacuum along +z. The slab is periodic in its plane, so two bonded atoms may be printed a cell apart. The minima and saddles are r²SCAN+rVV10's.", "the path's start": "C8 6.19 4.39 13.31; Si9 4.47 5.07 13.28; C11 4.46 6.92 13.31; C23 3.55 4.40 11.81; H111 3.81 4.59 14.60; Si113 4.13 4.39 16.50; Cl114 3.80 6.44 16.86; Cl115 2.16 3.62 16.70", "the saddle": "C8 6.21 4.39 13.29; Si9 4.49 5.10 13.36; C11 4.48 6.95 13.32; C23 3.55 4.41 11.87; H111 2.97 5.13 14.41; Si113 3.92 4.85 15.70; Cl114 3.45 6.61 16.71; Cl115 2.66 3.41 16.54", "the path's end": "C8 6.20 4.39 13.31; Si9 4.46 5.05 13.36; C11 4.46 6.93 13.32; C23 3.55 4.40 11.85; H111 2.89 5.97 16.02; Si113 3.76 4.84 15.64; Cl114 5.52 5.11 16.68; Cl115 2.83 3.19 16.48"}, "run_times": ["relaxations with the learned potential PET-MAD and D3(BJ) (112 atoms): 26 s on 8 vCPUs (AMD EPYC).", "search for the step's paths with the learned potential PET-MAD and D3(BJ) (115 atoms): 1,072 s on 16 vCPUs (AMD EPYC).", "r²SCAN+rVV10 relaxation in our DFT code, with the learned potential PET-MAD choosing the steps, 3 runs (112 to 115 atoms): 39 to 107 s each on 16 vCPUs (AMD EPYC, Intel Xeon).", "r²SCAN+rVV10 single point in our DFT code, with a search for lower electronic states, 6 runs (112 to 115 atoms): 84 to 192 s each on 16 vCPUs (AMD EPYC, AMD EPYC 9755).", "r²SCAN+rVV10 relaxation of a molecule in our DFT code, with the learned potential PET-MAD choosing the steps (3 atoms): 15 s on 8 vCPUs (AMD EPYC).", "r²SCAN+rVV10 single point of a molecule in our DFT code, with a search for lower electronic states (3 atoms): 24 s on 8 vCPUs (AMD EPYC).", "r²SCAN+rVV10 search for saddles and their ends in our DFT code, with the learned potential PET-MAD choosing the steps (115 atoms): 731 s on 16 vCPUs (AMD EPYC 9755).", "rev-vdW-DF2 single point of a molecule in our DFT code, with a search for lower electronic states (3 atoms): 11 s on 8 vCPUs (AMD EPYC).", "RPBE single point of a molecule in our DFT code, with a search for lower electronic states (3 atoms): 6 s on 8 vCPUs (AMD EPYC).", "HSE06-D3(BJ) single point of a molecule in our DFT code, with a search for lower electronic states (3 atoms): 16 s on 8 vCPUs (AMD EPYC).", "ωB97M-V single point of a molecule in our DFT code, with a search for lower electronic states (3 atoms): 31 s on 8 vCPUs (AMD EPYC).", "rev-vdW-DF2 single point in our DFT code, with a search for lower electronic states (112 atoms): 47 s on 16 vCPUs (AMD EPYC).", "RPBE single point in our DFT code, with a search for lower electronic states (112 atoms): 37 s on 16 vCPUs (AMD EPYC).", "HSE06-D3(BJ) single point in our DFT code, with a search for lower electronic states (112 atoms): 356 s on 16 vCPUs (Intel Xeon).", "ωB97M-V single point in our DFT code, with a search for lower electronic states (112 atoms): 2,297 s on 16 vCPUs (AMD EPYC 9755).", "rev-vdW-DF2 single points on 3 structures in our DFT code, with a search for lower electronic states (115 atoms): 235 s on 16 vCPUs (AMD EPYC).", "RPBE single points on 3 structures in our DFT code, with a search for lower electronic states (115 atoms): 126 s on 16 vCPUs (AMD EPYC).", "HSE06-D3(BJ) single points on 3 structures in our DFT code, with a search for lower electronic states (115 atoms): 2,075 s on 16 vCPUs (AMD EPYC 9755).", "ωB97M-V single points on 3 structures in our DFT code, with a search for lower electronic states (115 atoms): 5,063 s on 16 vCPUs (Intel Xeon).", "r²SCAN+rVV10 force constants by finite differences in our DFT code, 4 runs (112 to 115 atoms): 278 to 1,096 s each on 16 vCPUs (AMD EPYC, AMD EPYC 9755, Intel Xeon).", "r²SCAN+rVV10 force constants by finite differences in our DFT code (3 atoms): 42 s on 8 vCPUs (AMD EPYC).", "single points of a molecule or a capped cluster in HSE06-D3(BJ), ωB97M-V, r²SCAN+rVV10, in a triple-zeta basis, in our DFT code, 5 runs (3 to 17 atoms): 6 to 68 s each on 8 vCPUs (AMD EPYC, Intel Xeon).", "CCSD(T) of a molecule or a capped cluster in a triple-zeta basis, with MP2 in a quadruple-zeta one, in our DFT code, 2 runs (3 to 14 atoms): 19 to 93 s each on 8 vCPUs (Intel Xeon).", "CCSD(T) of a molecule or a capped cluster in a triple-zeta basis, with MP2 in a quadruple-zeta one, in our DFT code, 3 runs (17 atoms): 45 to 266 s each on 16 vCPUs (AMD EPYC, Intel Xeon)."]}